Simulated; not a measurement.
{"formula": "Pt5In", "space_group": "Cmmm", "property": "plasma frequency and Fermi velocity", "method": {"name": "r²SCAN", "program": "The DFT code and BoltzTraP2 26.3.1", "known_error": "In our tests on 28 metals, its plasma frequencies missed the measured ones by 13% in the median and were mostly too high, most of all in the magnets Fe and FeSn, at 1.7 and 2.6 times the measured."}, "notes": ["BoltzTraP2 interpolated the bands from 2412 irreducible k-points. The sums over the Fermi surface are at 300 K, without spin–orbit coupling. The plasma frequency is Drude's, unscreened. All electrons are taken to have one mean free path λ, which isn't calculated. Correlations that make electrons heavier are left out."], "structure": {"cell": {"a": 4.024, "b": 11.963, "c": 3.959}, "sites": [["Pt", "2a", 0, 0, 0], ["Pt", "4i", 0, 0.3299, 0], ["Pt", "4j", 0, 0.1645, 0.5], ["In", "2c", 0.5, 0, 0.5]], "relaxed_in": "r²SCAN", "starting_structure": "a calculated one from the Alexandria database"}, "values": {"plasma_frequency_eV": 4.53, "rms_fermi_velocity_1e5_m_per_s": 3.51, "resistivity_times_mean_free_path_1e-16_ohm_m2": 10.2, "lowest_plasma_frequency_eV": 4.02, "highest_plasma_frequency_eV": 5.0, "resistivity_times_mean_free_path_along_best_axis_1e-16_ohm_m2": 8.44, "resistivity_times_mean_free_path_along_worst_axis_1e-16_ohm_m2": 13.0}, "ground_state": {"method": "r²SCAN", "program": "dft", "energy_above_hull_meV_per_atom": 4, "magnetic_order": "none"}, "notes_on_the_results": {"notes": ["The plasma frequency is 5.00 eV along a, 4.51 along c and 4.02 along b, with a root mean square of 4.53.", "The resistivity times λ is 8.44 × 10⁻¹⁶ Ω m² along a, 9.99 along c and 13.0 along b, with a harmonic mean of 10.2."]}, "run_times": {"this_property": ["r²SCAN single point with band energies, 4 runs (6 atoms, 480 k-points): from 16 s (bands at 136 k-points) to 23 s (bands at 320 k-points) on 4 vCPUs (AMD EPYC), summing to 77 s.", "r²SCAN single point with band energies, 4 runs (6 atoms, 480 k-points): from 8 s (bands at 342 k-points) to 15 s (bands at 1,206 k-points) on 16 vCPUs (AMD EPYC), summing to 50 s.", "BoltzTraP2, band interpolation and Boltzmann transport, 4 runs (6 atoms, 7 bands): from 7 s (136 irreducible k-points) to 33 s (2,412 irreducible k-points) on 4 vCPUs (Intel Xeon), summing to 59 s.", "Together these used 22 vCPU-minutes."]}}